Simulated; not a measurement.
{"formula": "Cs2CaH4", "space_group": "I4/mmm", "property": "elastic stiffness", "method": {"name": "r²SCAN, from the stresses under strains of about 1% with the atoms relaxed, at 0 K", "program": "dft", "known_error": "In our tests of r²SCAN on semiconductors and insulators without moments, the bulk modulus was typically 6% from the measured one (167 crystals), and the shear modulus 4%, mostly too high (57)."}, "notes": ["The constants are the independent ones, in Voigt's notation, with x along a and y in the plane of a and b.", "The first three moduli are a polycrystal's, as Hill's means of Reuss's and Voigt's bounds, and they give the sound speeds and the Debye temperature. The hydrostatic bulk modulus is a single crystal's, in the limit of zero pressure. The minimum conductivity is Cahill's estimate of what vibrations alone would carry in the same solid fully disordered, at high temperature, and isn't the crystal's.", "An elastically stable crystal can still have unstable vibrations.", "The remaining notes are on the crystal's structure and ground state.", "The gap in r²SCAN is typically 20 to 30% too narrow, by our tests."], "structure": {"cell": {"a": 4.59, "c": 15.526}, "sites": [["Cs", "4e", 0, 0, 0.352], ["Ca", "2a", 0, 0, 0], ["H", "4c", 0, 0.5, 0], ["H", "4e", 0, 0, 0.1481]], "relaxed_in": "r²SCAN", "starting_structure": "a calculated one from the Materials Project"}, "values": {"bulk_modulus_GPa": 16.5, "shear_modulus_GPa": 10.6, "young_modulus_GPa": 26.1, "poisson_ratio": 0.24, "elastically_stable": true, "elastic_constants_GPa": {"C11": 36.6, "C12": 8.9, "C13": 6.7, "C33": 31.2, "C44": 6.6, "C66": 16.3}, "density_g_per_cm3": 3.15, "hydrostatic_bulk_modulus_GPa": 16.4, "bulk_modulus_bounds_GPa": [16.4, 16.6], "shear_modulus_bounds_GPa": [9.8, 11.4], "universal_anisotropy_index": 0.83, "bulk_over_shear_modulus": 1.56, "young_moduli_along_x_y_z_GPa": [33.6, 33.6, 29.2], "linear_compressibilities_along_x_y_z_per_TPa": [18.4, 18.4, 24.1], "longitudinal_sound_speed_km_per_s": 3.12, "transverse_sound_speed_km_per_s": 1.83, "mean_sound_speed_km_per_s": 2.03, "debye_temperature_K": 212, "minimum_lattice_thermal_conductivity_W_per_m_K": 0.46}, "ground_state": {"method": "r²SCAN", "program": "dft", "energy_above_hull_meV_per_atom": 0, "magnetic_order": "none"}, "run_times": {"this_property": ["r²SCAN relaxation in a fixed cell for the elastic constants, 2 runs (7 atoms, 147 k-points): 8 s (4 steps) and 8 s (3 steps) on 16 vCPUs (AMD EPYC).", "r²SCAN relaxation in a fixed cell for the elastic constants, 3 runs (7 atoms, 147 k-points): from 12 s (4 steps) to 12 s (2 steps) on 4 vCPUs (AMD EPYC), summing to 36 s.", "Together these used 6.7 vCPU-minutes."]}}